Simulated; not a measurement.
{"formula": "VCu5Zn4", "space_group": "P4/mmm", "property": "electric field gradients and quadrupole couplings", "method": {"name": "r²SCAN", "program": "our DFT code", "known_error": "In our tests on 74 crystals, none a known magnet or with a U, 83 quadrupole couplings lay typically 10% from the measured ones, but small ones can be far off, and in four salts with nearly degenerate d orbitals Fe's Mössbauer splittings were mostly 1.6 to 3 times too large."}, "notes": ["The gradients are for atoms at rest. Vzz is the tensor's principal value of largest size. A coupling is the size of eQVzz/h, for the isotope's tabulated quadrupole moment Q (Stone, IAEA, INDC(NDS)-0833, 2021). A site's number counts its element's sites in the structure's order.", "The gradients are those of the magnetic state, whose order, uneven filling of the orbitals or slight distortion can give a site a gradient or an asymmetry that the structure's symmetry forbids. Where it makes a site's atoms differ, the largest is given. An NQR line leaves out the hyperfine field of that order, which would split it.", "The remaining notes are on the crystal's structure and ground state.", "r²SCAN can give a metal moments that are too large, or that the real one lacks, and can choose the wrong order."], "caution": "Some of these results are doubtful; see the notes after them.", "values": {"sites": {"V": {"Vzz_1e21_V_per_m2": 2.4, "asymmetry": 0.0, "isotope": "51V", "quadrupole_coupling_size_MHz": 3.02, "highest_NQR_line_MHz": 0.646}, "Cu1": {"Vzz_1e21_V_per_m2": 1.83, "asymmetry": 0.0, "Vzz_axis": "along c", "isotope": "63Cu", "quadrupole_coupling_size_MHz": 9.73, "highest_NQR_line_MHz": 4.87}, "Cu2": {"Vzz_1e21_V_per_m2": 0.04, "asymmetry": 0.0, "Vzz_axis": "along c", "isotope": "63Cu", "quadrupole_coupling_size_MHz": 0.226, "highest_NQR_line_MHz": 0.113}, "Cu3": {"Vzz_1e21_V_per_m2": 1.26, "asymmetry": 0.0, "Vzz_axis": "along c", "isotope": "63Cu", "quadrupole_coupling_size_MHz": 6.69, "highest_NQR_line_MHz": 3.34}, "Zn1": {"Vzz_1e21_V_per_m2": -0.1, "asymmetry": 0.0, "isotope": "67Zn", "quadrupole_coupling_size_MHz": 0.294, "highest_NQR_line_MHz": 0.088}, "Zn2": {"Vzz_1e21_V_per_m2": null}}}, "structure": {"cell": {"a": 2.762, "c": 16.461}, "sites": [["V", "1a", 0, 0, 0], ["Cu", "1d", 0.5, 0.5, 0.5], ["Cu", "2h", 0.5, 0.5, 0.1066], ["Cu", "2h", 0.5, 0.5, 0.3032], ["Zn", "2g", 0, 0, 0.2037], ["Zn", "2g", 0, 0, 0.4019]], "relaxed_in": "r²SCAN", "starting_structure": "a calculated one from the Alexandria database"}, "ground_state": {"method": "r²SCAN", "program": "our DFT code", "energy_above_hull_meV_per_atom": 32, "magnetic_order": "antiferromagnetic"}, "repeats": [{"of": "a calculation of field gradients", "report": ["Where the record gives no value, any figure that this repeat has for it isn't a value either.", "Electric field gradients at Cu, by VASP in r²SCAN, for the crystal at rest. Vzz is the tensor's principal value of largest size, in 10²¹ V/m², and η its asymmetry. C_Q is the size of eQVzz/h, for ⁶³Cu, which has spin 3/2 and Q = −220 mb. Every atom is held where it was in our DFT code's calculation of the field gradients.", "Cu1: Vzz = +1.76 along c and η = 0, so ⁶³Cu has C_Q = 9.34 MHz and its NQR line at 4.67 MHz.", "Cu2: Vzz = −0.006 along c and η = 0, so ⁶³Cu has C_Q = 0.029 MHz and its NQR line at 0.015 MHz. A coarser mesh of k-points changes it by 166%.", "Cu3: Vzz = +1.19 along c and η = 0, so ⁶³Cu has C_Q = 6.31 MHz and its NQR line at 3.15 MHz.", "Of these sites Cu1 counts, since its gradient is the largest.", "Vzz at other sites: V +2.58, Zn1 under 0.005 in size, Zn2 +0.22. Vzz at Zn2 is unsure, since it changes much with the k-points.", "In our tests in r²SCAN, gradients of over 10²¹ V/m² differed between the two codes by 2.5% in the median, and by 14% or more at one site in ten.", "The number of sites follows from the structure, which the repeat holds, so it isn't checked."]}], "notes_on_the_results": {"notes": ["In 10²¹ V/m², Vzz comes out as +0.16 (asymmetry 0.00) at Zn2. That isn't given as a value, since it changes much with the k-points.", "At Cu2, a coarser mesh of k-points changes the gradient by 27%.", "By Löwdin's projections, Cu1's d orbitals hold 9.82 electrons, and dxy + dx²−y² − (dxz + dyz)/2 − dz² is 0.00, with z along the axis of Vzz; Cu2's d orbitals hold 9.75 electrons, and dxy + dx²−y² − (dxz + dyz)/2 − dz² is +0.01, with z along the axis of Vzz; Cu3's d orbitals hold 9.82 electrons, and dxy + dx²−y² − (dxz + dyz)/2 − dz² is 0.00, with z along the axis of Vzz. These counts move charge from anions to cations, so they compare only between sites with like neighbours, and to about 0.03 electron. A positive imbalance makes Vzz more positive, but uneven p orbitals, which aren't counted, often outweigh it.", "At V and Zn1, a coarser mesh of k-points may change the gradient by up to a quarter, or by 0.04 × 10²¹ V/m² where it is small."]}, "run_times": {"this_property": ["Our DFT code, r²SCAN single point with electric field gradients, 2 runs (20 atoms, spin-polarised): 30 s (324 k-points) and 38 s (768 k-points) on 16 vCPUs.", "Our DFT code, r²SCAN single point (20 atoms, 324 k-points, spin-polarised): 38 s on 16 vCPUs (AMD EPYC).", "Together these used 28 vCPU-minutes."]}}